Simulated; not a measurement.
{"formula": "Tl3IrF7", "space_group": "Cm", "property": "refractive index and optical absorption", "method": {"name": "r²SCAN+rVV10 by independent particles, moved to HSE06's gap, without excitons, local fields, phonons or spin–orbit coupling", "program": "dft", "known_error": "We have no test on magnets, and in our tests on 54 other crystals with direct gaps over 1.2 eV, it missed the refractive index measured below the gap by 3% on average."}, "notes": ["Spin–orbit coupling, which is left out, may change the gap and this spectrum.", "The onsets share the error of HSE06's gap. In our one test on a magnet of a 4d or 5d metal HSE06's gap was about 2 eV wider than the measured one, and in 44 magnetic insulators of 3d metals it missed by 0.7 eV on average.", "The remaining notes are on the crystal's structure and ground state.", "Without a U, the gap in r²SCAN+rVV10 of a compound with moments on an open d shell can be several times too narrow.", "The magnetic orders were compared without spin–orbit coupling, which is strong on Ir, and can change which is lowest.", "r²SCAN+rVV10 can choose the wrong magnetic order, or give one to a crystal that really has none."], "caution": "Some of these results are doubtful; see the notes after them.", "values": {"refractive_index_at_long_wavelengths": 1.91, "electronic_permittivity": 3.66, "refractive_index_at_589_nm": 2.02, "refractive_index_at_589_nm_by_polarisation": {"at 10° from a": 1.8, "along b": 1.89, "nearly perpendicular to the ab plane": 2.34}, "birefringence_at_long_wavelengths": 0.139, "birefringence_at_589_nm": 0.537, "abbe_number": null, "onset_of_direct_absorption_at_1_per_μm_eV": 1.62, "onset_above_band_gap_eV": 0.04, "onset_of_direct_absorption_at_10_per_μm_eV": 2.55, "direct_absorption_at_589_nm_per_μm": 2.2, "efficiency_of_an_ideal_solar_cell_0.5_μm_thick_by_direct_absorption_percent": 23.0}, "structure": {"cell": {"a": 8.318, "b": 8.142, "c": 6.811, "beta": 117.64}, "sites": [["Tl", "2a", 0, 0, 0], ["Tl", "4b", 0.0011, 0.2497, 0.5396], ["Ir", "2a", 0.5032, 0, 0.0613], ["F", "2a", 0.0399, 0, 0.3649], ["F", "2a", 0.3646, 0, 0.2246], ["F", "2a", 0.6442, 0, 0.904], ["F", "4b", 0.1519, 0.3242, 0.2585], ["F", "4b", 0.3495, 0.1742, 0.8684]], "relaxed_in": "r²SCAN+rVV10", "starting_structure": "a calculated one from the Alexandria database"}, "ground_state": {"method": "r²SCAN+rVV10", "program": "dft", "energy_above_hull_meV_per_atom": 45, "magnetic_order": "antiferromagnetic"}, "notes_on_the_results": {"notes": ["Every transition is moved up by 1.24 eV, which makes the least direct gap 1.58 eV, as in HSE06. That is also its band gap, to within 0.02 eV.", "The transition across r²SCAN+rVV10's least direct gap is forbidden or nearly so: its Kane energy 2|p|²/m is under 0.01 eV. No transition at that point up to 3.0 eV higher has a mean Kane energy of 1 eV.", "Some polarisation reaches 1 per μm at 1.60 eV, and at 2.01 eV all of them do, a spread of 0.41 eV. The first polarisation lies along b and the last along a, 90° apart. In between, the strongest absorption falls back to 1.4 per μm, at 1.93 eV.", "Up to 9 eV, the mean ε₂, smoothed by 0.1 eV, has peaks of 0.74 at 1.8 eV, 1.2 at 2.6 eV, 0.65 at 3.3 eV and 3.4 at 6.0 eV.", "Light of 589 nm lies above the direct gap, so the index there is the real part of a complex one, which we haven't tested and which can change fast with the wavelength. The mean index rises by 0.4812 from 656 to 486 nm, for an Abbe number of 2.1, which doesn't count, since the crystal absorbs at or near those wavelengths.", "Sunlight (AM1.5G) offers 26.5 mA/cm² above the band gap of 1.57 eV, of which a film 500 nm thick on a mirror, with no reflection at its front, absorbs 19.8. With only the radiative loss of a perfect absorber with that gap, a film's efficiency would be 23.0%. That is as uncertain as the absorption near the edge.", "The shift exceeds the gap that it corrects, so the strength of the absorption near the edge is uncertain. Where that absorption is strong, the index is uncertain too, even at long wavelengths. In a magnet one shift for all transitions is crude, and those within an ion's own shell, which colour many such crystals, are missing. With Tl, spin–orbit coupling could lower the edge by anything from almost nothing to about 1.2 eV, and no value from this spectrum is corrected for that. If p, d or f levels of Tl and Ir form a band edge, spin–orbit coupling mixes them, which can brighten a weak or forbidden transition, though not one that parity forbids, and can shrink the spread between polarisations.", "The remaining notes are on the crystal's structure and ground state.", "Spin–orbit coupling takes the ground state's largest spin moment from 0.49 to 0.31 μB."]}, "run_times": {"this_property": ["HSE06 single point with band energies (22 atoms, 18 k-points, bands at 7 k-points, spin-polarised): 75 s on 16 vCPUs (Intel Xeon).", "r²SCAN+rVV10 single point with independent-particle optics (22 atoms, 96 k-points, 48-point k-mesh for the optics, 196 bands, k·p interpolation between the k-points, spin-polarised): 1.7 min on 16 vCPUs (Intel Xeon).", "r²SCAN+rVV10 single point with independent-particle optics (22 atoms, 96 k-points, 1 k-point for the optics, 37 empty bands, spin-polarised): 1.8 min on 16 vCPUs (Intel Xeon).", "Together these used 76 vCPU-minutes."]}}